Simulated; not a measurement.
{"formula": "Mn2B3", "space_group": "Cmcm", "property": "magnetic moments under pressure", "method": {"name": "r²SCAN, from cells of slightly less and more volume with the shape and atoms relaxed, at 0 K", "program": "dft", "known_error": "In our tests of r²SCAN on three strongly magnetic metals, the net moment's fall with pressure was within 12% of the measured one in two of them, but three times too small in YFe₂, and in 29 crystals whose d ln m/d ln V was 1 or more, another meta-GGA found no magnetic order in half, and typically differed by a factor of two in the rest."}, "notes": ["r²SCAN can give V, Cr or Mn moments that are too large, or that the real metal lacks, and may then make it far too soft. In one test, on ten metals in which a third or more of the atoms were of those elements and had at least 1 μB, three bulk moduli were 24 to 43% below the measured ones, and the rest within 18%.", "The remaining notes are on the crystal's structure and ground state.", "r²SCAN can give a metal moments that are too large, or that the real one lacks, and can choose the wrong order."], "caution": "The crystal's structure or ground state is in some doubt; see the notes after the results.", "values": {"log_moment_slope_with_log_volume": 1.79, "hydrostatic_bulk_modulus_GPa": 162}, "structure": {"cell": {"a": 2.989, "b": 18.257, "c": 2.992}, "sites": [["Mn", "4c", 0, 0.0708, 0.25], ["Mn", "4c", 0, 0.7951, 0.25], ["B", "4c", 0, 0.3808, 0.25], ["B", "4c", 0, 0.4759, 0.25], ["B", "4c", 0, 0.6704, 0.25]], "relaxed_in": "r²SCAN", "starting_structure": "a calculated one from the Open Quantum Materials Database"}, "ground_state": {"method": "r²SCAN", "program": "dft", "energy_above_hull_meV_per_atom": 36, "magnetic_order": "antiferromagnetic", "kind_of_order_is_decided_in_this_method": false}, "notes_on_the_results": {"notes": ["With 2% less and more volume (steps of 0.02 in ln V), and the shape and atoms relaxed, in the same magnetic order, the pressure changes by +3.38 and −3.10 GPa, which is a bulk modulus of 162 GPa. Each 1% of volume changes a by 0.55%, b by 0.24% and c by 0.21%.", "The integral of the spin density's size, which is 1.23 μB per atom, changes by −3.68% when squeezed and by +3.47% when stretched, so d ln m/d ln V is 1.79.", "The remaining notes are on the crystal's structure and ground state.", "The magnetic order is undecided, since the lowest states are too close to rank with confidence.", "In its magnetic order, a distortion shifts atoms by up to 0.02 Å, which is averaged out in the structure that is given."]}, "run_times": {"this_property": ["r²SCAN relaxation in a fixed cell, 7 runs (20 atoms, 594 k-points, spin-polarised): from 27 s (2 steps) to 81 s (4 steps) on 16 vCPUs (AMD EPYC), summing to 5.7 min."]}}